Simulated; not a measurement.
{"formula": "Ba3SmInS6", "space_group": "R-3c", "property": "dielectric response", "method": {"name": "r²SCAN perturbation theory for the field, and r²SCAN+rVV10 finite displacements for the vibrations, at 0 K", "program": "our DFT code", "known_error": "In our tests against measurements, in r²SCAN, electronic permittivities of main-group and closed-shell compounds were typically 4% too high (65 crystals), and static ones under 20 were 4% off (85, mostly measured at room temperature), but no tested crystal had 4f in the core without being an oxide."}, "notes": ["The indices and the reflectance, at normal incidence, hold well below the gap and above the vibrations, and the polarisability is by Clausius and Mossotti's relation. A single permittivity is a mean over directions, and the single index and the reflectance follow from the mean electronic permittivity. The principal indices are listed lowest first, and the birefringence is their spread.", "Tensors have x along a and y in the plane of a and b, and a Born tensor is that of the atom at its site's listed position, with a row for each direction of the field.", "The listed frequencies are harmonic, at Γ and transverse, with each degenerate set given once. Stability away from Γ wasn't calculated.", "The remaining notes are on the crystal's structure and ground state.", "Sm is calculated as trivalent, with its 4f electrons held in the core, so their moment and levels are left out. Its PAW file is pslibrary's, regenerated with an added f projector that was set by agreement with VASP.", "Sm's empty 4f level may really lie below the conduction band, and narrow the gap.", "The gap in r²SCAN+rVV10 is usually too narrow, unless a real 4f level lies inside it."], "values": {"static_permittivity": 14.8, "electronic_permittivity": 5.45, "ionic_permittivity": 9.39, "refractive_index": 2.33, "principal_refractive_indices": [2.287, 2.287, 2.424], "birefringence": 0.138, "reflectance_below_the_gap": 0.16, "electronic_polarisability_Å3_per_formula_unit": 42.0, "static_permittivity_tensor": [[13.6, 0, 0], [0, 13.6, 0], [0, 0, 17.3]], "electronic_permittivity_tensor": [[5.23, 0, 0], [0, 5.23, 0], [0, 0, 5.88]], "born_charges_e": [{"site": "Ba", "mean": 2.77, "tensor": [[2.82, 0, 0], [0, 3.04, 0.41], [0, 0.19, 2.46]]}, {"site": "Sm", "mean": 3.58, "tensor": [[2.49, 0, 0], [0, 2.49, 0], [0, 0, 5.78]]}, {"site": "In", "mean": 3.33, "tensor": [[3.03, 0.08, 0], [-0.08, 3.03, 0], [0, 0, 3.93]]}, {"site": "S", "mean": -2.54, "tensor": [[-2.14, 0.41, -0.06], [0.3, -2.63, 0], [-0.02, -0.11, -2.85]]}], "infrared_active_frequencies_cm-1": [76, 78, 81, 88, 93, 107, 119, 134, 152, 168, 171, 178, 220, 231, 244, 265, 273], "permittivity_that_each_adds": [0.01, 0.02, 0.01, 0.01, 0.55, 0.23, 1.71, 0.15, 0.78, 0.79, 0.94, 2.86, 0.0, 1.04, 0.0, 0.29, 0.0], "other_optical_frequencies_cm-1": [61, 70, 71, 77, 85, 89, 90, 114, 126, 131, 135, 140, 153, 157, 182, 194, 221, 233, 240, 244, 258, 269, 296, 305, 314], "highest_polar_longitudinal_frequency_cm-1": 305}, "structure": {"cell": {"a": 12.119, "c": 13.909}, "sites": [["Ba", "18e", 0.38, 0, 0.25], ["Sm", "6a", 0, 0, 0.25], ["In", "6b", 0, 0, 0], ["S", "36f", 0.0271, 0.1847, 0.3847]], "relaxed_in": "r²SCAN+rVV10", "starting_structure": "a measured one from the Crystallography Open Database"}, "ground_state": {"method": "r²SCAN+rVV10", "program": "our DFT code", "energy_above_hull_meV_per_atom": 0, "magnetic_order_without_4f_moments": "none"}, "notes_on_the_results": {"notes": ["Of the 9.39 that the ions add to the mean permittivity, 2.86 comes from the vibration at 178 cm⁻¹ (kinetic energy 66% S and 28% In), 1.71 from that at 119 cm⁻¹ (55% Ba, 29% In and 15% S) and 1.04 from that at 231 cm⁻¹ (84% S and 12% Sm). The lowest vibration that adds 0.1 or more is at 93 cm⁻¹ (53% Sm, 29% In and 12% Ba), and adds 0.55. The polar vibrations' mean frequency, weighted by what each adds and taken over inverse squares, is 149 cm⁻¹.", "The lowest optical vibration's kinetic energy is 49% Sm, 35% Ba and 16% S, and the highest one's 100% S.", "The structure's symmetry forbids piezoelectricity."]}, "run_times": {"this_property": ["Our DFT code, r²SCAN+rVV10 finite-difference Γ-point phonons with their ground state (22 atoms, 32 k-points): 6.3 min on 16 vCPUs (AMD EPYC).", "Our DFT code, r²SCAN DFPT permittivity and Born charges with their ground state (22 atoms, 32 k-points, 144-point k-mesh for the field's response in a reduced basis): 3.9 min on 16 vCPUs (AMD EPYC).", "Together these used 2.7 vCPU-hours."]}}